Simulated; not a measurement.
{"formula": "Tl2Pm2US6", "space_group": "C2/m", "property": "band gap", "method": {"name": "HSE06, without phonons or spin–orbit coupling", "program": "Our DFT code (and our DFT code for the ground state's spin–orbit coupling)", "known_error": "We have no test on such magnets, and in our tests on four magnetic dioxides of actinides HSE06 missed the measured gap by 0.3 eV on average."}, "notes": ["Whether the gap is direct is judged in the zone of the magnetic cell, which is twice as large as the crystal's primitive cell and folds its bands.", "Real 4f levels can lie within the gap, and absorb light below it.", "Spin–orbit coupling, which is left out, splits a partly filled f shell, and may change this gap markedly.", "The remaining notes are on the crystal's structure and ground state.", "Pm is calculated as trivalent, with its 4f electrons held in the core, so their moment and levels are left out. Its PAW file is pslibrary's, regenerated with an added f projector that was set by agreement with VASP.", "A partly filled 5f shell has several states in r²SCAN, and a calculation can end in one that is up to 0.1 eV per atom above the lowest, with another gap and another ranking of the magnetic orders.", "The ground state's moments on uranium are the spins alone, without the orbital moments that spin–orbit coupling brings. The real moments on uranium, and their order, may be quite different, or they may vanish.", "r²SCAN puts the filled 5f levels of uranium too high and the empty ones too low, so the real gap may be much wider than r²SCAN's.", "r²SCAN+rVV10 can choose the wrong magnetic order, or give one to a crystal that really has none."], "caution": "The crystal's structure or ground state is in some doubt; see the notes after the results.", "structure": {"cell": {"a": 7.074, "b": 12.269, "c": 7.778, "beta": 108.03}, "sites": [["Tl", "4g", 0, 0.1691, 0], ["Pm", "4h", 0, 0.3334, 0.5], ["U", "2c", 0, 0, 0.5], ["S", "4i", 0.251, 0, 0.2986], ["S", "8j", 0.228, 0.1625, 0.7001]], "relaxed_in": "r²SCAN+rVV10", "starting_structure": "a calculated one from the Alexandria database"}, "values": {"band_gap_eV": 2.48, "gap_type": "indirect", "least_direct_gap_eV": 2.52, "band_gap_with_spin_orbit_eV": null}, "ground_state": {"method": "r²SCAN+rVV10", "program": "Our DFT code, and our DFT code for spin–orbit coupling", "energy_above_hull_meV_per_atom": 57, "band_gap_eV": 0.84, "band_gap_with_spin_orbit_eV": 0.73, "magnetic_order_without_4f_moments": "antiferromagnetic", "kind_of_order_is_decided_in_this_method": false}, "notes_on_the_results": {"notes": ["HSE06 with spin–orbit coupling isn't set up here for magnets. The change that the coupling makes in r²SCAN+rVV10 would leave a gap of 2.37 eV, but what it does to this partly filled shell there needn't hold in HSE06.", "The remaining notes are on the crystal's structure and ground state.", "The magnetic order is undecided, since the lowest states are too close to rank with confidence.", "The gap depends on the order: in r²SCAN+rVV10 and on the same k-points, another state, with a net moment of 2.0 μB per formula unit, has a gap that is 0.13 eV narrower.", "In its magnetic order, a distortion strains the crystal by up to 0.3%, which is averaged out in the structure that is given.", "The earlier builds can't add it with PAW files that hold 4f electrons in the core. The runs started from the ground state's moments, but not from its filling of the f orbitals, and may have ended in another. The two runs' gaps are 0.80 eV with the coupling and 0.91 eV without it, and the gap that is given adds that change to the ground state's own. The run with the coupling was started afresh, and also from the state without it. The starts ended within 0.1 meV per atom of each other, and the first is given. The spins' common axis was held where it started, and another may be lower in energy."]}, "run_times": {"this_property": ["Our DFT code, HSE06 single point with band energies, 2 runs (22 atoms, 18 k-points, bands at 6 k-points, spin-polarised): 25 to 28 min each on 32 vCPUs.", "Our DFT code, PBEsol+U single point, 2 runs (22 atoms, 4 k-points, spin-polarised): 15 s to 6.3 min each on 4 vCPUs (Intel Xeon).", "Our DFT code, PBEsol+U search for the lowest filling of the orbitals (22 atoms, 4 k-points, spin-polarised, light settings): 4.8 min on 4 vCPUs (Intel Xeon).", "Together these used 29 vCPU-hours."]}}